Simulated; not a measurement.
{"formula": "(SCl3)(ICl4)", "space_group": "P2_1/c", "property": "relaxed structure and formation energy", "method": {"name": "r²SCAN+rVV10", "program": "dft", "known_error": "On crystals of molecules or chains in our tests, it missed measured formation enthalpies by 0.07 eV per atom and volumes by 3% on average. Its competing phases and elements may have used any of our builds. Put on one zero, their energies agreed within 0.13 meV per atom in nine of ten, but about one magnetic run in fifty ended in another state."}, "notes": ["The values with spin–orbit coupling rest on a further run, with no atom moved. All the others leave it out.", "The hull is built from a list of measured and predicted phases of these elements, in the same method. Most of those were relaxed by a learned potential and then loosely by DFT, which in a few left the potential's cell as it was.", "The cohesive energy is relative to free atoms, and not to free molecules.", "A label such as Cl1 counts that element's sites, in the structure's order.", "Our list of phases has no other structure of this formula, so none was compared.", "In a crystal of molecules, the gap in r²SCAN+rVV10 was typically 35 to 45% narrower than by G₀W₀ in our tests."], "values": {"formation_energy_eV_per_atom": -0.37, "energy_above_hull_meV_per_atom": 0, "cohesive_energy_eV_per_atom": 1.89, "band_gap_eV": 2.01, "gap_is_direct": false, "least_direct_gap_eV": 2.06, "density_g_per_cm3": 2.74, "volume_Å3_per_atom": 27.37, "magnetic_order": "none", "formation_energy_with_spin_orbit_eV_per_atom": -0.371, "band_gap_with_spin_orbit_eV": 2.02, "least_direct_gap_with_spin_orbit_eV": 2.07, "dimensions_of_bonding": 0, "is_polar": false, "nearest_neighbours_Å": {"S–Cl": 2.01, "I–Cl": 2.46}, "neighbours": {"S": "3 Cl (2 at 2.01 and 1 at 2.02 Å)", "I": "4 Cl at 2.46 to 2.62 Å [ICl₄ square]", "Cl1, Cl4 and Cl5": "1 S at 2.01 to 2.02 Å", "Cl2, Cl3, Cl6 and Cl7": "1 I at 2.46 to 2.62 Å"}, "lowest_mixture_of_other_formulas": [{"formula": "SCl4", "space_group": "C2/c", "share_of_atoms": 0.556, "formation_energy_eV_per_atom": -0.347, "structure_is_by_analogy": true}, {"formula": "ICl3", "space_group": "P-1", "share_of_atoms": 0.444, "formation_energy_eV_per_atom": -0.355, "structure_is_from": "the Materials Project"}], "energy_above_that_mixture_meV_per_atom": -20}, "structure": {"cell": {"a": 10.389, "b": 12.384, "c": 8.105, "beta": 109.14}, "sites": [["S", "4e", 0.1402, 0.0847, 0.2453], ["I", "4e", 0.2709, 0.596, 0.343], ["Cl", "4e", 0.0996, 0.1059, 0.4704], ["Cl", "4e", 0.1079, 0.0608, 0.8633], ["Cl", "4e", 0.1076, 0.7252, 0.4199], ["Cl", "4e", 0.2552, 0.5495, 0.7993], ["Cl", "4e", 0.2824, 0.1997, 0.2695], ["Cl", "4e", 0.4207, 0.0376, 0.7671], ["Cl", "4e", 0.4224, 0.7457, 0.3287]], "relaxed_in": "r²SCAN+rVV10", "before_relaxation": {"source": "a measured one from the Crystallography Open Database", "space_group": "P2_1/c", "cell": {"a": 10.42, "b": 12.5, "c": 8.27, "beta": 108.6}, "sites": [["S", "4e", 0.1418, 0.0862, 0.2449], ["I", "4e", 0.2759, 0.5987, 0.3448], ["Cl", "4e", 0.0998, 0.1093, 0.4624], ["Cl", "4e", 0.1142, 0.0568, 0.8609], ["Cl", "4e", 0.1151, 0.7261, 0.4238], ["Cl", "4e", 0.2504, 0.5464, 0.7983], ["Cl", "4e", 0.2833, 0.1967, 0.2669], ["Cl", "4e", 0.4229, 0.031, 0.7631], ["Cl", "4e", 0.4263, 0.7461, 0.3347]]}}, "measured": ["Measured at an unlisted temperature: a = 10.420 Å, b = 12.500 Å, c = 8.270 Å and β = 108.60° (Edwards, Journal of the Chemical Society. Dalton Transactions, Inorganic Chemistry, page 1723, 1978; COD 4031441). The relaxed volume is 3.5% smaller. In the measured cell, the relaxed fractional coordinates put every atom within 0.10 Å of its measured place."], "notes_on_the_results": {"notes": ["DFT reaches this structure both by itself and after a learned potential has taken the relaxation's first steps. No distortion of lower symmetry was looked for, except any that an order of spins or orbitals brings, so the crystal may be unstable against one.", "The strongest bonds, judged by their lengths, form separate ICl₄ and SCl₃ groups, and the shortest contact between those is S–Cl at 3.02 Å.", "The formation energy is relative to orthorhombic S₈, solid I₂ and Cl₂ molecules.", "The relaxed crystal is itself among the listed phases, one from the Materials Project, and the Materials Project or the COD lists a sample in its space group.", "No moments survive from a start with parallel spins.", "The band gap is indirect, from a point near k = (0.42, 0.06, −0.33) to a point near k = (0.13, 0, −0.52). At their nearest, the two edges' k-points lie 0.28 Å⁻¹ apart. The least direct gap lies at a point near k = (0.36, 0, −0.48). Here k is in the reciprocal axes of the conventional cell."]}, "run_times": {"relaxation_and_ground_state": ["The learned potential PET-MAD, first guess at the structure, which DFT may not use (36 atoms): 15 s on 4 vCPUs (AMD EPYC).", "r²SCAN+rVV10 single point, 2 runs (36 atoms, 12 k-points, spin-polarised): 19 to 20 s each on 16 vCPUs (Intel Xeon).", "r²SCAN+rVV10 single point (36 atoms, 6 k-points): 28 s on 4 vCPUs (Intel Xeon).", "r²SCAN+rVV10 relaxation, 4 runs (36 atoms): from 14 s (6 k-points, 6 steps) to 50 s (40 k-points, 2 steps) on 16 vCPUs, summing to 1.8 min.", "r²SCAN+rVV10 single point with band energies, 3 runs (36 atoms, 12 k-points): from 12 s (bands at 20 k-points) to 73 s (bands at 57 k-points) on 16 vCPUs, summing to 2.0 min.", "r²SCAN+rVV10+SOC single point with band energies (36 atoms, 6 k-points, bands at 14 k-points): 81 s on 16 vCPUs (Intel Xeon).", "Together these used 96 vCPU-minutes."]}}